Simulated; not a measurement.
{"formula": "Gd2Al", "space_group": "Pnma", "property": "magnetic moments under pressure", "method": {"name": "r²SCAN, from cells of slightly less and more volume with the shape and atoms relaxed, at 0 K", "program": "dft", "known_error": "In our tests of r²SCAN on three strongly magnetic metals, the net moment's fall with pressure was within 12% of the measured one in two of them, but three times too small in YFe₂, and in 29 crystals whose d ln m/d ln V was 1 or more, another meta-GGA found no magnetic order in half, and typically differed by a factor of two in the rest."}, "notes": ["The remaining notes are on the crystal's structure and ground state.", "r²SCAN can choose the wrong magnetic order in a metal."], "caution": "Some of these results are doubtful; see the notes after them.", "values": {"log_moment_slope_with_log_volume": 0.01, "hydrostatic_bulk_modulus_GPa": 51.4}, "structure": {"cell": {"a": 6.646, "b": 5.271, "c": 9.263}, "sites": [["Gd", "4c", 0.0037, 0.25, 0.2304], ["Gd", "4c", 0.2291, 0.25, 0.5823], ["Al", "4c", 0.2382, 0.25, 0.9129]], "relaxed_in": "r²SCAN", "starting_structure": "a calculated one from the Open Quantum Materials Database"}, "ground_state": {"method": "r²SCAN", "program": "dft", "energy_above_hull_meV_per_atom": 40, "magnetic_order": "ferromagnetic"}, "notes_on_the_results": {"notes": ["With 2% less and more volume (steps of 0.02 in ln V), and the shape and atoms relaxed, in the same magnetic order, the pressure changes by +1.07 and −0.99 GPa, which is a bulk modulus of 51.4 GPa. Each 1% of volume changes a by 0.32%, b by 0.20% and c by 0.48%.", "The integral of the spin density's size, which is 5.22 μB per atom, changes by −0.03% when squeezed and by +0.03% when stretched, so d ln m/d ln V is 0.01. The net moment changes by +0.023 and −0.025 μB per formula unit.", "Its elastic constants didn't settle whether the structure is mechanically stable, and these results are for it with its symmetry kept."]}, "run_times": {"this_property": ["r²SCAN relaxation in a fixed cell, 8 runs (12 atoms, 280 k-points, spin-polarised): from 55 s (3 steps) to 3.5 min (5 steps) on 16 vCPUs, summing to 11 min."]}}